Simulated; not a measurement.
{"formula": "MgCd2O3", "space_group": "Cmc2_1", "property": "effective masses", "method": {"name": "r²SCAN without spin–orbit coupling or phonons, as the bare bands' conductivity masses, averaged over each edge's carriers at 300 K", "program": "The DFT code and BoltzTraP2 26.3.1"}, "notes": ["A carrier's mass is the harmonic mean over directions.", "The distance to the next band is the least at one k-point, among the states within 0.1 eV of the edge.", "The remaining notes are on the crystal's structure and ground state.", "The gap of an oxide of Zn, Cd, In or tetravalent Sn in r²SCAN is often half the real one."], "caution": "Some of these results are doubtful; see the notes after them.", "values": {"electron_mass_mₑ": 0.25, "electron_masses_by_direction_mₑ": {"along a": 0.24, "along b": 0.24, "along c": 0.26}, "electron_density_of_states_mass_mₑ": 0.24, "effective_density_of_conduction_states_at_300_K_per_cm3": 2.9e+18, "conduction_bottom_at": "Γ", "distance_to_the_next_conduction_band_eV": 4.05, "hole_mass_mₑ": 2.6, "hole_masses_by_direction_mₑ": {"along a": 2.1, "along b": 2.2, "along c": 4.5}, "hole_density_of_states_mass_mₑ": 3.7, "effective_density_of_valence_states_at_300_K_per_cm3": 1.8e+20, "valence_top_at": "Γ", "distance_to_the_next_valence_band_eV": 0.0}, "structure": {"cell": {"a": 10.558, "b": 6.085, "c": 5.444}, "sites": [["Mg", "4a", 0, 0.1608, 0], ["Cd", "8b", 0.1629, 0.3277, 0.4901], ["O", "4a", 0, 0.1366, 0.3603], ["O", "8b", 0.1533, 0.3209, 0.9001]], "relaxed_in": "r²SCAN", "starting_structure": "a calculated one from the Alexandria database"}, "ground_state": {"method": "r²SCAN", "program": "dft", "energy_above_hull_meV_per_atom": 85, "magnetic_order": "none"}, "notes_on_the_results": {"notes": ["The gap of these bands, 1.30 eV, is well under HSE06's with spin–orbit coupling, 2.26, so a light band's mass is probably too light."], "on_the_method": {"known_error": "These bands' gap is far from HSE06's, which our tests don't cover, and a light band's mass can then be off by a factor of two or more."}}, "run_times": {"this_property": ["r²SCAN single point with band energies, 3 runs (12 atoms, 72 k-points): from 9 s (bands at 1 k-point) to 45 s (bands at 97 k-points) on 4 vCPUs (AMD EPYC), summing to 75 s.", "r²SCAN single point with band energies, 4 runs (12 atoms, 72 k-points): from 8 s (bands at 138 k-points) to 17 s (bands at 320 k-points) on 16 vCPUs (AMD EPYC), summing to 57 s.", "BoltzTraP2, band interpolation and Boltzmann transport (12 atoms, 7 bands, 547 irreducible k-points): 23 s on 4 vCPUs (AMD EPYC).", "Together these used 22 vCPU-minutes."]}}